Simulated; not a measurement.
{"formula": "K2LiRuF6", "space_group": "I4/mmm", "property": "Bader charges", "method": {"name": "r²SCAN, with Bader's analysis of the density", "program": "our DFT code", "known_error": "In our tests on over 100 crystals, our DFT code's and VASP's mean charges of an element differed by 0.01 e in the median, and by about 0.3 e at most, in perchlorates, where our DFT code's match a calculation with all the electrons."}, "notes": ["A Bader charge is not an oxidation state: in a salt it's usually smaller, and in an alloy it also counts how the atoms share the space.", "Our own script averages the atoms' charges, and gives any maximum of the density on a bond between two like atoms of a non-metal or metalloid to those atoms.", "The remaining notes are on the crystal's structure and ground state.", "r²SCAN can choose the wrong magnetic order, or give one to a crystal that really has none."], "caution": "The crystal's structure or ground state is in some doubt; see the notes after the results.", "values": {"mean_charges_e": {"K": 0.9, "Li": 0.93, "Ru": 1.77, "F": -0.75}, "mean_basin_volumes_Å3": {"K": 17.4, "Li": 3.0, "Ru": 11.8, "F": 13.5}}, "structure": {"cell": {"a": 5.657, "c": 8.152}, "sites": [["K", "4d", 0, 0.5, 0.25], ["Li", "2a", 0, 0, 0], ["Ru", "2b", 0, 0, 0.5], ["F", "4e", 0, 0, 0.2492], ["F", "8h", 0.2527, 0.2527, 0]], "relaxed_in": "r²SCAN", "starting_structure": "a calculated one from the Open Quantum Materials Database"}, "ground_state": {"method": "r²SCAN", "program": "our DFT code", "energy_above_hull_meV_per_atom": 0, "magnetic_order": "antiferromagnetic"}, "notes_on_the_results": {"notes": ["The remaining notes are on the crystal's structure and ground state.", "The crystal's relaxation began in space group I4/m with 10 atoms in the primitive cell, and ended within 0.03 Å of the higher symmetry of space group I4/mmm.", "Without a U, the gap in r²SCAN of a compound with moments on an open d shell can be several times too narrow.", "The ground state leaves out spin–orbit coupling, which is strong on Ru, and can change or remove the moments, and with them the order and any gap."]}, "run_times": {"this_property": ["Our DFT code, r²SCAN single point with Bader charges (20 atoms, 216 k-points, spin-polarised): 37 s on 16 vCPUs (Intel Xeon)."]}}